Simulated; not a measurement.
{"formula": "NiMn2O6", "space_group": "P-31m", "property": "magnetic moments under pressure", "method": {"name": "r²SCAN+U (U = 2.4 eV on Ni and 1.7 eV on Mn), from cells of slightly less and more volume with the shape and atoms relaxed, at 0 K", "program": "dft", "known_error": "In our tests of r²SCAN on three strongly magnetic metals, the net moment's fall with pressure was within 12% of the measured one in two of them, but three times too small in YFe₂, and in 29 crystals whose d ln m/d ln V was 1 or more, another meta-GGA found no magnetic order in half, and typically differed by a factor of two in the rest."}, "notes": ["The remaining notes are on the crystal's structure and ground state.", "r²SCAN+U can choose the wrong magnetic order, or give one to a crystal that really has none."], "caution": "The crystal's structure or ground state is in some doubt; see the notes after the results.", "values": {"log_moment_slope_with_log_volume": 0.59, "hydrostatic_bulk_modulus_GPa": 168}, "structure": {"cell": {"a": 4.875, "c": 4.136}, "sites": [["Ni", "1a", 0, 0, 0], ["Mn", "2d", "1/3", "2/3", 0.5], ["O", "6k", 0.3525, 0, 0.257]], "relaxed_in": "r²SCAN+U (U = 2.4 eV on Ni and 1.7 eV on Mn)", "starting_structure": "a calculated one from the Open Quantum Materials Database"}, "ground_state": {"method": "r²SCAN+U", "program": "dft", "energy_above_hull_meV_per_atom": 139, "magnetic_order": "ferrimagnetic"}, "notes_on_the_results": {"notes": ["With 2% less and more volume (steps of 0.02 in ln V), and the shape and atoms relaxed, in the same magnetic order, the pressure changes by +3.53 and −3.18 GPa, which is a bulk modulus of 168 GPa. Each 1% of volume changes a by 0.24% and c by 0.52%.", "The integral of the spin density's size, which is 1.08 μB per atom, changes by −1.18% when squeezed and by +1.17% when stretched, so d ln m/d ln V is 0.59. The net moment doesn't change.", "The remaining notes are on the crystal's structure and ground state.", "Another structure of this formula, one from the Materials Project in space group Cmce, lies 8 meV per atom below the crystal.", "The Ni and Mn ions lie on a symmetry axis and, by a rough count from the net moment, may have their d level partly filled, and no run started from a Jahn–Teller distortion that alternates from ion to ion. So r²SCAN+U could have missed a gap that needs such a distortion, or an order of the orbitals or charges.", "The crystal comes out as a metal with its U, which suits insulators: a U favours moments, and an order of charges or orbitals that would open a gap can be missed."]}, "run_times": {"this_property": ["r²SCAN+U relaxation in a fixed cell, 5 runs (9 atoms, 1,200 k-points, spin-polarised): from 13 s (1 step) to 22 s (3 steps) on 16 vCPUs (AMD EPYC), summing to 88 s."]}}